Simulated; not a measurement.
{"formula": "Ce8Sb2S15", "space_group": "I4_1cd", "property": "a calculation that gave no result", "of": "relaxed structure and ground state", "method": {"name": "RPBE", "program": "dft", "in_general": "The crystal is relaxed with density functional theory in a plane-wave PAW code, using RPBE, a GGA functional, with spin. DFT starts from a learned potential's guess (PET-MAD or PET-OMat) where that lies near the starting structure, and from the starting structure too where the guess goes far. A few collinear magnetic orders are tried wherever a moment survives, and the relaxation keeps the starting symmetry unless such an order lowers it. All this is at 0 K, for perfectly ordered crystals, without zero-point energy, spin–orbit coupling, a Hubbard U or long-range dispersion forces."}, "notes": ["Its times may leave out other runs that it had begun."], "structure": {"relaxed_in": null, "starting_structure": "a measured one from the Crystallography Open Database", "before_relaxation": {"space_group": "I4_1cd", "cell": {"a": 15.787, "c": 19.799}, "sites": [["Ce", "16b", 0.0189, 0.1498, 0], ["Ce", "16b", 0.0196, 0.3455, 0.8804], ["Ce", "16b", 0.1383, 0.2067, 0.248], ["Ce", "16b", 0.1424, 0.3506, 0.0671], ["Sb", "16b", 0.1028, 0.2844, 0.6651], ["S", "8a", 0, 0, 0.0689], ["S", "16b", 0.0235, 0.1714, 0.3612], ["S", "16b", 0.0267, 0.3267, 0.5164], ["S", "16b", 0.0367, 0.3487, 0.1914], ["S", "16b", 0.038, 0.1475, 0.6945], ["S", "16b", 0.1569, 0.1666, 0.1011], ["S", "16b", 0.1589, 0.2464, 0.9411], ["S", "16b", 0.1606, 0.3267, 0.7778]]}}, "notes_on_the_results": {"notes": ["It was stopped before it finished."]}, "run_times": {"this_calculation": ["The learned potential PET-MAD, first guess at the structure, which DFT may not use (100 atoms): 19 s on 4 vCPUs (AMD EPYC).", "RPBE single point, with its SCF unconverged, 86 runs (100 atoms, spin-polarised): from 25 min to 3.9 h (both of those: 16 k-points, light settings) on 16 vCPUs, summing to 160 h.", "RPBE single point, with its SCF unconverged, 2 runs (100 atoms, 75 k-points, spin-polarised): 74 to 99 min each on 32 vCPUs (AMD EPYC).", "RPBE single point, 18 runs (100 atoms, spin-polarised): from 62 min to 4.2 h (both of those: 16 k-points, light settings) on 32 vCPUs, summing to 39 h.", "RPBE single point (100 atoms, 16 k-points, light settings): 4.4 min on 16 vCPUs (Intel Xeon).", "RPBE relaxation, with its SCF unconverged (100 atoms, 16 k-points, spin-polarised): 71 min on 16 vCPUs (Intel Xeon).", "RPBE relaxation (100 atoms, 16 k-points, spin-polarised, 8 steps): 4.9 h on 32 vCPUs (AMD EPYC).", "RPBE single point, out of memory (100 atoms, 75 k-points, spin-polarised): 1 s on 32 vCPUs (AMD EPYC).", "Together these used 4094 vCPU-hours."]}}